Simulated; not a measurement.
{"formula": "W2TeSe2S", "space_group": "P3m1", "property": "band gap under pressure", "method": {"name": "r²SCAN+rVV10, from cells of slightly less and more volume with the shape and atoms relaxed, at 0 K", "program": "dft", "known_error": "In our tests of r²SCAN on nine mostly stiff crystals without moments, the gap's dE/d ln V was on average 1.0 eV from the measured one and its dE/dP 7 meV per GPa, though a soft crystal's error per GPa can be many times that."}, "notes": ["Its molecules, chains or layers are only weakly bound to one another, so the modulus, and any slope per GPa, is rough."], "caution": "Some of these results are doubtful; see the notes after them.", "values": {"gap_slope_with_pressure_meV_per_GPa": 6.1, "gap_slope_with_log_volume_eV": -0.24, "least_direct_gap_slope_with_log_volume_eV": -1.56, "hydrostatic_bulk_modulus_GPa": 39.2}, "structure": {"cell": {"a": 3.318, "c": 26.561}, "sites": [["W", "1a", 0, 0, 0], ["W", "1a", 0, 0, 0.4857], ["W", "1b", "1/3", "2/3", 0.2388], ["W", "1b", "1/3", "2/3", 0.7471], ["Te", "1a", 0, 0, 0.6759], ["Te", "1a", 0, 0, 0.8183], ["Se", "1a", 0, 0, 0.1763], ["Se", "1a", 0, 0, 0.3012], ["Se", "1b", "1/3", "2/3", 0.4232], ["Se", "1b", "1/3", "2/3", 0.5481], ["S", "1b", "1/3", "2/3", 0.057], ["S", "1b", "1/3", "2/3", 0.9429]], "relaxed_in": "r²SCAN+rVV10", "starting_structure": "a calculated one from the Alexandria database"}, "ground_state": {"method": "r²SCAN+rVV10", "program": "dft", "energy_above_hull_meV_per_atom": 54, "band_gap_eV": 0.05, "band_gap_with_spin_orbit_eV": 0.0, "magnetic_order": "none"}, "notes_on_the_results": {"notes": ["With 1% less and more volume (steps of 0.01 in ln V), and the shape and atoms relaxed, the pressure changes by +0.42 and −0.36 GPa, which is a bulk modulus of 39.2 GPa. Each 1% of volume changes a by 0.12% and c by 0.76%.", "The r²SCAN+rVV10 gap changes by +3 meV when squeezed and by −2 meV when stretched, so dE/d ln V is −0.24 eV and dE/dP is 6.1 meV per GPa.", "The least direct gap changes by +15 meV when squeezed and by −16 meV when stretched, so its dE/d ln V is −1.56 eV and its dE/dP is 39.7 meV per GPa.", "A slope of under 1 eV in the volume is within the method's error, so even its sign is unsure.", "Spin–orbit coupling closes the gap in r²SCAN+rVV10, so these values, which leave it out, may be far off.", "The remaining notes are on the crystal's structure and ground state.", "In r²SCAN+rVV10, a gap as narrow as this crystal's is often half the real one, or less.", "Spin–orbit coupling takes the ground state's density of states at the Fermi level from 0.00 to 0.03 per eV per atom."]}, "run_times": {"this_property": ["r²SCAN+rVV10 relaxation in a fixed cell, 5 runs (12 atoms, 441 k-points): from 8 s (1 step) to 44 s (4 steps) on 16 vCPUs, summing to 2.0 min.", "r²SCAN+rVV10 single point with band energies, 3 runs (12 atoms, 225 k-points, bands at 104 k-points): 22 to 47 s each on 16 vCPUs (Intel Xeon), summing to 1.7 min.", "Together these used 59 vCPU-minutes."]}}